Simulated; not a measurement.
{"title": "A matched pair for the selective deposition of Ru: Ru(tmm)(CO)₃, with hexyne as the inhibitor, on TiSi₂(001) and on SiO₂", "precursor": "Ru(tmm)(CO)₃ [tricarbonyl(trimethylenemethane)ruthenium]", "inhibitor": "hexyne [3-hexyne]", "co-reactant": "H₂ [hydrogen]", "series": ["Selective deposition: Ru(tmm)(CO)₃ [tricarbonyl(trimethylenemethane)ruthenium], after hexyne [3-hexyne], on two surfaces. The first is each member in turn, and the second is amorphous SiO₂ with 4.1 OH per nm²", "Selective deposition: Ru(tmm)(CO)₃ [tricarbonyl(trimethylenemethane)ruthenium], after each inhibitor, on two surfaces. The first is bare C54-TiSi₂(001), and the second is amorphous SiO₂ with 4.1 OH per nm²"], "method": "Plane-wave PAW DFT, on periodic slabs. Learned potentials quenched any glass and proposed the poses and paths, and r²SCAN+rVV10 refined the lowest, so it gives the structures, bond lengths and charges. The other functionals' energies are single points on those structures, with hybrids only where the slab has a gap. A lower pose or path may exist, and only a few sorts of first reaction were searched. On a layer those were up to three sorts at what is left of the surface, and one attack on the inhibitor.", "known_errors": "Such calculations failed our test of whether they predict a measured selectivity. A kinetic rule, which we fixed beforehand, turned their energies into a call of growth on one surface, on the other, or with no selectivity. It was right for 22 of 50 published cases (44%), where always saying “no selectivity” is right for 25. Of the 25 selective cases it got 6 and had 3 backwards, and it called 9 of the other 25 selective. Where all the functionals agreed it was right for 19 of 38. On 24 further cases it got 11, as does that same guess. This tests the slabs, the energies and that rule together, and says nothing of any one energy's accuracy. The simpler comparisons of rates that are given here weren't tested themselves, and neither they nor the methods' agreement should be read as a forecast of whether or where a film grows. Each surface is one small, ideal patch, which is taken to stay as it is. A rate is that of the most reactive site that was found, however scarce, so a face with few such sites can seem as reactive as one with many. Steps, grain boundaries, dirt, later reactions, the precursor's decomposition in the gas and the growth of nuclei are left out, so a ratio of first steps' rates isn't a film's selectivity. This method's transition states missed our check against measurements: r²SCAN+rVV10 put 18 of 19, mostly of small molecules on silicon and metals, lower against the gas than experiments do, and was off by 0.38 eV on average (76% of their mean size, or 3.7 decades in a rate at 250 °C), and rev-vdW-DF2 by 0.30 eV (59%). A second check judged r²SCAN+rVV10's mean errors by pass marks that we fixed beforehand. Its measurements are mostly of small molecules, and its desorptions mostly of weakly bound ones, near 200 K. The 55 free-energy barriers to desorption from metals were 22% off, mostly too high, which passes, but is no better than guessing one value for all (rev-vdW-DF2 was 30% off, mostly too low, and misses). Without Au and Ag r²SCAN+rVV10's error is 32%, which would miss. The 31 on bare oxides and graphite were 18% off, which passes (rev-vdW-DF2 was 29% off, and misses). The 20 prefactors of desorption were 1.5 decades off, mostly too high, which only just passes, but is no better than guessing one value for all. The 16 free-energy barriers to a first reaction on metals were 26% off, mostly too low, which misses (rev-vdW-DF2 was 26% off, mostly too low, and misses). The 14 free-energy barriers to a layer's decomposition on metals were 51% off, mostly too high, which misses, and is no better than guessing one value for all (rev-vdW-DF2 was 50% off, and misses). The worst was four times too high, in a perfect layer that left its fragments no free site, and 3 more layers gave no value. The 10 chances that a precursor reacts at a collision were 4.2 decades off, too high in 8, which misses, and is no better than guessing one value for all (rev-vdW-DF2 was 4.0 decades off, too high in 8, and misses). About half of those references are our estimates from the dose that saturates a face, whereas the calculation is for its best site. The 12 chances that H₂ or CH₄ reacts at a collision with a metal were 1.6 decades off, too high in 12, which passes (rev-vdW-DF2 was 1.0 decades off, too high in 10, and passes). The 43 full layers' densities were 27% off, which misses. On metals the outcome was right for 42 of 43 molecules that react on heating, and 18 of 27 that leave whole, which misses. Another 5 of its slowest cases hadn't ended. No rate was checked for a precursor of Mo, Ru or Hf, on a native oxide, or for any precursor on a layer. The TiSi₂(001) slab isn't in its lowest form. The values here count from the slab as it was prepared, unless they say otherwise. We didn't test whether a state has taken a lower form. The SiO₂ slab isn't in its lowest form. The values here count from the slab as it was prepared, unless they say otherwise.", "definitions": "Energies are electronic ones, in eV, with no zero-point term. A binding energy, a top and a reaction energy count from the surface and the molecule apart, and are negative where they lie lower. A reaction's top is its highest saddle, or what stands in for one, and its products may lie higher still. Its barrier is that top above the whole molecule's bound state, as it's given. No barrier was searched between that state and the gas or a path's start, so the desorption barrier is taken as the binding's size. A reaction's values are those of the site where its path was followed, and its product may lie lower at another. A table of the fastest reaction's rates takes each method's own fastest at each temperature. But on a layer each reaction's way in from the gas was followed too, and gives the top where it's the harder step. A layer's loss counts from the intact layer, with any co-reactant apart. It's that of one of the better-held molecules, so a weaker one may go sooner, and the last ones later. A method that has no value for it is given r²SCAN+rVV10's in the fates. Those and the uptakes are a freshly dosed layer's, before any co-reactant. A star marks what is bound to the surface, and ·H a molecule or ligand that has taken up a hydrogen.", "rates": {"about": "Rates are by transition-state theory, from each named method's energies on r²SCAN+rVV10's structures, with a value for each temperature. The spread is the range of the methods' logarithms. rev-vdW-DF2 and optB88-vdW are close kin, so their agreement shows little. Gases are ideal, with their translation, rigid rotation, symmetry number and spin. Calculated vibrations are r²SCAN+rVV10's harmonic ones, of the whole molecule and of the surface's light atoms that it engages. A small imaginary one counts as real, and any under 50 cm⁻¹ is raised to that. Estimated vibrations come from a rule of ours, which turns a gas's rigid motions into soft vibrations and is fitted to calculated ones, so their prefactors are only typical ones. On 919 calculated states, most of them outside that fit, it misses the free energy's thermal part by 12% on average (about 13-fold in a rate at 280 °C), and by far more with bulky ligands, so it's shifted to match a like calculated state where there is one. For a bulky precursor that is bonded or reacting on an insulator's layer, that shift instead comes from fits of ours to how tightly its structure is held, made on about 4,000 calculated states. With each face left out in turn, they miss those states' thermal part by 5% on average (about threefold in a rate at 250 °C). They're less sure in the most crowded states, and at a top that is no saddle. On a conductor's layer the same fits are used, and are less sure, since they were made on insulators. They're corrected there by half of their mean miss on the clean face, for that precursor or else for others. Every site is taken to cover 0.2 nm², to match the calculated one, to ignore its neighbours and to trap each molecule that strikes it while it's empty. Desorption follows from that by detailed balance. “At once” marks a constant over kT/h, about 10¹³ s⁻¹, where this theory fails and no spread is given. A reaction's rate is how fast an unreacted site is converted for good, if that were its only reaction. A product can fall back until its by-product leaves, or until a further step uses it up, which is assumed to take a second. Only the time that a site spends unreacted is counted, so a rate can exceed that step's. A layer's group that leaves as a molecule counts as lost only once it's in the gas. An H atom that splits off an arriving molecule on a metal is assumed not to return. The rate includes the wait for a molecule, so it can't exceed the collisions, and methods that all reach that limit may still differ on the barrier. Tunnelling, other conformers and a weakly bound molecule's free gliding are left out, so the spread isn't the whole error. These are single steps on an ideal face, and not rates of growth.", "celsius": [150, 250, 350], "pressures_Pa": {"precursor": 10, "inhibitor": 100, "co-reactant": 100}}, "surfaces": {"TiSi₂(001)": {"is": "bare C54-TiSi₂(001)", "note": "This four-layer slab takes a slight (2×1) distortion, which is calculated and not a measured one.", "work_function_eV": {"r²SCAN+rVV10": 3.84}}, "SiO₂": {"is": "amorphous SiO₂ with 4.1 OH per nm²", "note": "This is one patch of 1.5 nm² of one glass, whose sites differ from each other and from other patches'. It has strained small rings, and hollows about 5 Å deep.", "its_form_here": "These are the values of another form of the surface, 0.02 eV below the prepared one in r²SCAN+rVV10, to which it relaxed once a molecule was taken off.", "slab's_band_edges_from_the_vacuum_eV": {"r²SCAN+rVV10": {"highest_filled": -7.92, "lowest_empty": -1.73}, "HSE06-D3(BJ)": {"highest_filled": -8.86, "lowest_empty": -1.55}}}}, "precursor_on_the_clean_surfaces": {"TiSi₂(001)": {"cell": "1.57 nm², 96 atoms before the gas, 3×3 k-points and 540 eV", "whole_molecule": {"shortest_distances_Å": {"its O to the face's Ti": 1.9, "its C to the face's Si": 1.9, "its Ru to the face's Si": 2.44}, "its_most_stretched_bond": "C–O, by 20%", "bader_charge_of_the_bound_molecule_e": -3.59, "binding_energy_eV": {"r²SCAN+rVV10": -2.98, "rev-vdW-DF2": -2.72, "optB88-vdW": -2.64, "spread": "0.34 eV (11%)"}, "vibrations": "calculated", "desorption": {"log10_rate_constant_per_second": {"r²SCAN+rVV10": [-14.8, -8.0, -3.4], "rev-vdW-DF2": [-11.7, -5.5, -1.3], "optB88-vdW": [-10.8, -4.7, -0.6], "spread": [4.0, 3.3, 2.8]}}}, "fastest_reaction_by_r²SCAN+rVV10_at_250_C": {"equation": "Ru(tmm)(CO)₃ → Ru(CO)₃* + tmm*", "doubts": ["Some of these results are doubtful; see the notes after them."], "sort": "scission of its Ru–tmm bond", "lengths_at_its_top_Å": {"Ru–C, parting": 2.78}, "bader_charge_of_the_gas's_atoms_at_its_end_e": -2.51, "reaction_energy_eV": {"r²SCAN+rVV10": -4.21, "rev-vdW-DF2": -3.87, "optB88-vdW": -3.89, "spread": "0.34 eV (8%)"}, "vibrations": "calculated and estimated", "notes_on_the_results": {"doubts": ["A constrained structure stands in for its transition state, so its rate is rough."]}}, "log10_rate_of_the_fastest_reaction_per_site_per_second": {"r²SCAN+rVV10": [4.2, 4.2, 4.1], "rev-vdW-DF2": [4.2, 4.2, 4.1], "optB88-vdW": [4.2, 4.2, 4.1], "spread": [0.0, 0.0, 0.0]}, "other_reactions": [{"equation": "Ru(tmm)(CO)₃ → Ru(tmm)(CO)₂* + CO*, with further changes of bonds", "doubts": ["Some of these results are doubtful; see the notes after them."], "r²SCAN+rVV10": {"reaction_energy_eV": -3.96}, "notes_on_the_results": {"doubts": ["Bonds other than its own changed too, and the energies include that.", "Its reaction energy is that of a lower form of the product, to which no way was calculated."]}}]}, "SiO₂": {"cell": "1.45 nm², 101 atoms before the gas, 1×1 k-points and 540 eV", "whole_molecule": {"shortest_distances_Å": {"its O to the face's H": 2.04}, "bader_charge_of_the_bound_molecule_e": 0.04, "binding_energy_eV": {"r²SCAN+rVV10": -0.86, "rev-vdW-DF2": -0.73, "optB88-vdW": -1.06, "HSE06-D3(BJ)": -0.93, "ωB97M-V": -0.89, "spread": "0.33 eV (38%)"}, "vibrations": "calculated", "desorption": {"log10_rate_constant_per_second": {"r²SCAN+rVV10": [8.8, 10.5, 11.6], "rev-vdW-DF2": [10.3, 11.7, 12.7], "optB88-vdW": [6.3, 8.5, 9.9], "HSE06-D3(BJ)": [7.9, 9.8, 11.0], "ωB97M-V": [8.4, 10.2, 11.4], "spread": [4.0, 3.2, 2.8]}}}, "fastest_reaction_by_r²SCAN+rVV10_at_250_C": {"equation": "O–H* + Ru(tmm)(CO)₃ → O–Ru(CO)₃(tmm·H)*", "doubts": ["Some of these results are doubtful; see the notes after them."], "sort": "addition of the face's O–H to its tmm ligand and its Ru", "lengths_at_its_top_Å": {"O–H, parting": 1.51, "H–C, forming": 1.3, "Ru–O, forming": 3.41}, "bader_charge_of_the_gas's_atoms_at_its_end_e": 0.73, "reaction_energy_eV": {"r²SCAN+rVV10": -1.23, "rev-vdW-DF2": -1.05, "optB88-vdW": -1.39, "HSE06-D3(BJ)": -1.19, "ωB97M-V": -1.33, "spread": "0.34 eV (28%)"}, "vibrations": "calculated", "notes_on_the_results": {"doubts": ["By r²SCAN+rVV10 at 250 °C its product mostly falls back, so its rate rests on the assumed further step, and would be higher if that is quicker.", "Its reaction energy is that of a lower form of the product, to which no way was calculated."]}}, "log10_rate_of_the_fastest_reaction_per_site_per_second": {"r²SCAN+rVV10": [-3.4, -3.8, -5.5], "rev-vdW-DF2": [-4.3, -5.5, -6.9], "optB88-vdW": [-0.3, -2.2, -4.2], "HSE06-D3(BJ)": [-2.8, -4.1, -5.8], "ωB97M-V": [-3.0, -3.0, -4.6], "spread": [4.0, 3.3, 2.7]}, "other_reactions": [{"equation": "Ru(tmm)(CO)₃ → Ru(tmm)(CO)₂* + CO", "doubts": ["Some of these results are doubtful; see the notes after them."], "r²SCAN+rVV10": {"reaction_energy_with_the_by_product_in_the_gas_eV": 0.93}, "notes_on_the_results": {"doubts": ["Its saddle is very loose, or another motion's."]}}]}}, "inhibitor_on_the_clean_surfaces": {"TiSi₂(001)": {"cell": "1.57 nm², 96 atoms before the gas, 3×3 k-points and 510 eV", "doubts": ["Some of these results are doubtful; see the notes after them."], "whole_molecule": {"shortest_distances_Å": {"its C to the face's Si": 1.88, "its C to the face's Ti": 2.17}, "its_most_stretched_bond": "C–C, by 22%", "bader_charge_of_the_bound_molecule_e": -2.09, "binding_energy_eV": {"r²SCAN+rVV10": -3.01, "rev-vdW-DF2": -2.8, "optB88-vdW": -2.72, "spread": "0.29 eV (10%)"}, "vibrations": "calculated", "desorption": {"log10_prefactor_per_second_at_250_C": 20.0, "log10_rate_constant_per_second": {"r²SCAN+rVV10": [-15.8, -8.9, -4.3], "rev-vdW-DF2": [-13.4, -7.0, -2.7], "optB88-vdW": [-12.3, -6.1, -2.0], "spread": [3.5, 2.8, 2.3]}}}, "fastest_reaction_by_r²SCAN+rVV10_at_250_C": {"equation": "hexyne → C₆H₉* + H*, by C–H scission", "doubts": ["Some of these results are doubtful; see the notes after them."], "sort": "scission of one of its C–H bonds", "lengths_at_its_top_Å": {"C–H, parting": 1.76}, "bader_charge_of_the_gas's_atoms_at_its_end_e": -2.68, "barrier_eV": {"r²SCAN+rVV10": 0.68, "rev-vdW-DF2": 0.62, "optB88-vdW": 0.62, "spread": "0.06 eV (9%)"}, "top_eV": {"r²SCAN+rVV10": -2.33, "rev-vdW-DF2": -2.19, "optB88-vdW": -2.09, "spread": "0.24 eV (10%)"}, "reaction_energy_eV": {"r²SCAN+rVV10": -2.68, "rev-vdW-DF2": -2.51, "optB88-vdW": -2.45, "spread": "0.23 eV (9%)"}, "vibrations": "calculated", "log10_prefactor_per_second_at_250_C": 13.0, "notes_on_the_results": {"doubts": ["By r²SCAN+rVV10 at 250 °C its H could return within a second, so its rate holds only if that H is carried off."]}}, "log10_rate_of_the_fastest_reaction_per_site_per_second": {"r²SCAN+rVV10": [5.4, 5.4, 5.4], "rev-vdW-DF2": [5.4, 5.4, 5.4], "optB88-vdW": [5.4, 5.4, 5.4], "spread": [0.0, 0.0, 0.0]}, "notes_on_the_results": {"doubts": ["The bound molecule has a bond far longer than in the gas (C–C, by 22%), so it's only loosely called whole."]}}}, "inhibitor_layers": {"TiSi₂(001)": {"form": "a layer of C₆H₉ and H from hexyne, held by C–Si and C–Ti bonds (hexyne → C₆H₉* + H*)", "molecules_in_the_cell": 4, "molecules_per_nm2": 2.6, "height_Å": 4.3, "bonds_to_the_face": {"C–Ti": {"for_each_molecule": 3.8, "mean_Å": 2.41}, "C–Si": {"for_each_molecule": 2.5, "mean_Å": 1.98}}, "share_of_the_face_hidden_from_above": 0.89, "widest_opening_from_above_Å": 1.8, "widest_opening_with_one_missing_Å": 4.8, "energy_of_adding_the_first_eV": {"r²SCAN+rVV10": -2.65, "rev-vdW-DF2": -2.52, "optB88-vdW": -2.46, "spread": "0.19 eV (7%)"}, "loss_by_H₂": {"equation": "C₆H₉* + H₂ → hexyne + H*", "top_eV": {"r²SCAN+rVV10": 0.48, "rev-vdW-DF2": 0.5, "optB88-vdW": 0.56, "spread": "0.08 eV (17%)"}, "note": "In r²SCAN+rVV10 its top is crossed far faster than this, and the rate is set by the escape of what leaves.", "reaction_energy_with_the_by_product_adsorbed_eV": {"r²SCAN+rVV10": -0.39, "rev-vdW-DF2": -0.29, "optB88-vdW": -0.28, "spread": "0.11 eV (28%)"}, "reaction_energy_with_the_by_product_in_the_gas_eV": {"r²SCAN+rVV10": 1.75, "rev-vdW-DF2": 1.7, "optB88-vdW": 1.8, "spread": "0.10 eV (6%)"}, "vibrations": "calculated", "log10_rate_per_molecule_per_second": {"r²SCAN+rVV10": [-11.7, -7.5, -4.7], "rev-vdW-DF2": [-11.2, -7.1, -4.3], "optB88-vdW": [-12.3, -8.0, -5.1], "spread": [1.1, 0.9, 0.8]}, "notes_on_the_results": {"doubts": ["Bonds other than its own changed too, and the energies include that."]}}}, "SiO₂": {"form": "a layer of C₆H₁₁ from hexyne, held by C–O bonds, in place of some of the face's H (hexyne + H* → C₆H₁₁*)", "doubts": ["Some of these results are doubtful; see the notes after them."], "molecules_in_the_cell": 5, "molecules_per_nm2": 3.4, "height_Å": 4.4, "bonds_to_the_face": {"C–O": {"for_each_molecule": 1.0, "mean_Å": 1.39}}, "share_of_the_face_hidden_from_above": 0.94, "widest_opening_from_above_Å": 1.2, "widest_opening_with_one_missing_Å": 4.1, "face's_protons_left_in_the_cell": {"O–H": 1}, "energy_of_adding_the_first_eV": {"r²SCAN+rVV10": -1.68, "rev-vdW-DF2": -1.61, "optB88-vdW": -1.79, "HSE06-D3(BJ)": -1.78, "ωB97M-V": -1.64, "spread": "0.18 eV (11%)"}, "notes_on_the_results": {"doubts": ["By r²SCAN+rVV10 this form wouldn't be taken up in 100 s at 100 Pa and then stay for a second, between 100 and 300 °C, so the layer may not form.", "The layer with a hole lies 0.3 eV above the best packing of as many molecules, and one of its face's atoms is 1.6 Å from its place on the clean face. So the hole may be more reactive than a site that was never filled."]}}}, "precursor_on_a_full_layer": {"TiSi₂(001)": {"cell": "1.57 nm², with 160 atoms in the slab and its layer, 2×2 k-points and a cutoff of 540 eV", "not_searched": ["No attack on the inhibitor was searched, since none of the usual sorts suits it and this precursor.", "The products of scission of its Ru–tmm bond didn't keep their bonds as DFT relaxed them."], "whole_molecule": {"shortest_distances_Å": {"its C to an inhibitor's H": 2.58}, "height_of_its_Ru_above_the_undisturbed_layer's_highest_heavy_atom_Å": 2.4, "bader_charge_of_the_bound_molecule_e": -0.02, "binding_energy_eV": {"r²SCAN+rVV10": -0.43, "rev-vdW-DF2": -0.32, "optB88-vdW": -0.53, "spread": "0.21 eV (49%)"}, "vibrations": "estimated", "desorption": {"log10_rate_constant_per_second": {"r²SCAN+rVV10": [12.5, "at once", "at once"], "rev-vdW-DF2": ["at once", "at once", "at once"], "optB88-vdW": [11.2, 12.5, "at once"]}}}, "fastest_reaction_by_r²SCAN+rVV10_at_250_C": {"equation": "Ru(tmm)(CO)₃ → Ru(tmm)(CO)₂* + CO*", "doubts": ["Some of these results are doubtful; see the notes after them."], "sort": "scission of its Ru–CO bond", "lengths_at_its_top_Å": {"Ru–C, parting": 2.02}, "barrier_eV": {"r²SCAN+rVV10": 1.42, "rev-vdW-DF2": 1.44, "optB88-vdW": 1.39, "spread": "0.05 eV (4%)"}, "top_eV": {"r²SCAN+rVV10": 0.99, "rev-vdW-DF2": 1.12, "optB88-vdW": 0.86, "spread": "0.26 eV (26%)"}, "reaction_energy_eV": {"r²SCAN+rVV10": 0.19, "rev-vdW-DF2": 0.29, "optB88-vdW": 0.05, "spread": "0.24 eV (126%)"}, "vibrations": "estimated", "log10_prefactor_per_second_at_250_C": 10.5, "notes_on_the_results": {"doubts": ["By r²SCAN+rVV10 at 250 °C its product mostly falls back, so its rate rests on the assumed further step, and would be higher if that is quicker.", "Its saddle wasn't followed down to the reactants and the products."]}}, "log10_rate_of_the_fastest_reaction_per_site_per_second": {"rev-vdW-DF2": [-18.5, -17.8, -17.3], "optB88-vdW": [-15.7, -15.6, -15.4]}}, "SiO₂": "It wasn't calculated, since this layer isn't shown to stay at any of these temperatures, by any of the methods."}, "precursor_on_a_layer_with_one_molecule_missing": {"TiSi₂(001)": {"cell": "1.57 nm², with 144 atoms in the slab and its layer, 2×2 k-points and a cutoff of 540 eV", "not_searched": ["No attack on the inhibitor was searched, since none of the usual sorts suits it and this precursor.", "The products of scission of its Ru–tmm bond didn't keep their bonds as DFT relaxed them."], "whole_molecule": {"shortest_distances_Å": {"its O to the face's Ti": 2.31}, "height_of_its_Ru_above_the_undisturbed_layer's_highest_heavy_atom_Å": 0.8, "bader_charge_of_the_bound_molecule_e": -0.15, "binding_energy_eV": {"r²SCAN+rVV10": -1.05, "rev-vdW-DF2": -0.91, "optB88-vdW": -1.12, "spread": "0.21 eV (20%)"}, "vibrations": "estimated", "desorption": {"log10_prefactor_per_second_at_250_C": 17.8, "log10_rate_constant_per_second": {"r²SCAN+rVV10": [5.9, 8.2, 9.7], "rev-vdW-DF2": [7.6, 9.6, 10.9], "optB88-vdW": [5.1, 7.6, 9.2], "spread": [2.5, 2.0, 1.7]}}}, "fastest_reaction_by_r²SCAN+rVV10_at_250_C": {"equation": "Ru(tmm)(CO)₃ → Ru(tmm)(CO)₂* + CO*", "doubts": ["Some of these results are doubtful; see the notes after them."], "sort": "scission of its Ru–CO bond", "lengths_at_its_top_Å": {"Ru–C, parting": 3.2}, "barrier_eV": "Its top lies below the bound state that is given.", "top_eV": {"r²SCAN+rVV10": -1.14, "rev-vdW-DF2": -1.05, "optB88-vdW": -1.23, "spread": "0.18 eV (16%)"}, "reaction_energy_eV": {"r²SCAN+rVV10": -1.5, "rev-vdW-DF2": -1.31, "optB88-vdW": -1.57, "spread": "0.26 eV (17%)"}, "vibrations": "estimated", "log10_prefactor_per_second_at_250_C": 11.1, "notes_on_the_results": {"doubts": ["By r²SCAN+rVV10 at 250 °C its product mostly falls back, so its rate rests on the assumed further step, and would be higher if that is quicker, as when its parts move apart on the metal or one of them desorbs.", "Other bonds changed too, or an inhibitor was pushed up, and the energies include that."]}}}, "SiO₂": "It wasn't calculated, since this layer isn't shown to stay at any of these temperatures, by any of the methods."}, "comparison": {"about": "These are calculated steps on ideal slabs, and no forecast of whether or where a film grows, even where the methods agree. A rule that we built on such steps called 22 of 50 published cases of selective deposition rightly (44%), where always saying “no selectivity” gets 25. What follows comes from the same states as the rates above. The precursor's uptake is how often an empty site gains it for at least a second. Where the bound molecule stays that long, every collision is assumed to count, less any that a calculated saddle before that state turns back. Otherwise it's the collisions times the chance of its likeliest reaction that leaves its central atom there. It has a range where a product can fall back or carry that atom off, or where the whole molecule, if it ignored its neighbours, would fill most sites but leaves within a second, as the further step that uses that state up takes a second or no time. Where r²SCAN+rVV10 has a by-product leave within that second, its calculated exit is the further step, and gives no range. By our own criterion the inhibitor stays where a lone molecule takes the layer's form within 100 s at 100 Pa, and then can't return to the gas within a second. A form that loses an H to a metal, or an acidic one to a bare metallic nitride's N or a metal's adsorbed O (whose hop to the metal is assumed), stays instead unless it's over 0.2 eV uphill in free energy, with that H adsorbed or gone as H₂ at 0.1 Pa, and always where we lack the H's energy. The layer is then taken to be complete, unless heat removes one of its molecules, or takes one over the top of a scission on a metal (other than a β hydrogen's), within a second, which may only thin it, and the precursor then has no rate. Nor has it where a form that wouldn't last crosses such a top, or loses one of two fragments other than H, sooner than it returns to the gas. Otherwise, where no form stays the surface is taken to be clean, though a few molecules may still break there, and where only another form does, whose layer wasn't calculated, the precursor has no rate. A layer is full by our own cut-off on what a further molecule gains, and a missing molecule's site is as it was before the inhibitor came. Further bonds, cross-links and reactions of a molecule's leftover ligands are left out, and only a few sorts of loss were searched. A form that has given off a by-product is assumed not to return, though on a hydroxylated oxide it might, by taking a neighbouring OH's proton.", "the_inhibitor's_fate": {"TiSi₂(001)": {"note": "These leave out its decomposition, which has no calculated rate.", "r²SCAN+rVV10": ["stays unless it decomposes", "stays unless it decomposes", "stays unless it decomposes"], "rev-vdW-DF2": ["stays unless it decomposes", "stays unless it decomposes", "stays unless it decomposes"], "optB88-vdW": ["stays unless it decomposes", "stays unless it decomposes", "stays unless it decomposes"]}, "SiO₂": {"r²SCAN+rVV10": ["reacts too slowly to stay", "reacts too slowly to stay", "reacts too slowly to stay"], "rev-vdW-DF2": ["reacts too slowly to stay", "reacts too slowly to stay", "reacts too slowly to stay"], "optB88-vdW": ["reacts too slowly to stay", "reacts too slowly to stay", "reacts too slowly to stay"], "HSE06-D3(BJ)": ["reacts too slowly to stay", "reacts too slowly to stay", "reacts too slowly to stay"], "ωB97M-V": ["reacts too slowly to stay", "reacts too slowly to stay", "reacts too slowly to stay"]}}, "log10_of_the_precursor's_uptake_on_TiSi₂(001)_over_that_on_SiO₂": {"without the inhibitor": {"r²SCAN+rVV10": [7.6, 8.0, "7.0 to 9.6"], "rev-vdW-DF2": [8.5, "7.9 to 9.6", "7.5 to 11.0"], "optB88-vdW": [4.5, "4.7 to 6.4", "4.8 to 8.3"], "spread": [4.0, 3.3, 2.7]}}, "at_250_C": {"the inhibitor": "By r²SCAN+rVV10, on TiSi₂(001) the inhibitor stays unless it decomposes, and on SiO₂ it reacts too slowly to stay. On TiSi₂(001) no rate is given for the layer's loss by heat.", "without the inhibitor": "By r²SCAN+rVV10, on TiSi₂(001) the precursor binds by 3.0 eV and stays, and is assumed to be taken up at every collision, which is an upper limit, as any barrier on its way in is left out. On SiO₂ the precursor is taken up by reacting (O–H* + Ru(tmm)(CO)₃ → O–Ru(CO)₃(tmm·H)*), at about 10^-4 s⁻¹. Its calculated uptake is at least tenfold faster on TiSi₂(001) by all 3 methods."}}, "run_times": {"about": "Measured hours of all the calculations that this pair draws on, most of which other records share. A card is a GPU.", "programs": ["dft", "dft", "PET-MAD-S 1.6.0", "simple-dftd3 1.7"], "r²SCAN+rVV10": {"core_hours": 1102.57, "card_hours": 0.26}, "rev-vdW-DF2": {"core_hours": 101.25}, "optB88-vdW": {"core_hours": 126.37}, "HSE06-D3(BJ)": {"core_hours": 1.45, "card_hours": 0.14}, "ωB97M-V": {"core_hours": 5.39, "card_hours": 0.28}, "searches, and other runs": {"core_hours": 530.58, "card_hours": 0.24}}}